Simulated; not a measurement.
{"material": "P4₂/mnm IrO₂(110) on R-3m HgIn(11-20)", "family": "joints between two conductors", "design": {"substrate": "HgIn", "film": "IrO2", "fit": 1}, "method": "One abrupt interface between two stoichiometric slabs in vacuum, at 0 K, with the film strained to the substrate. Indices are on the axes of each space group's standard setting. Each crystal was relaxed beforehand in r²SCAN+rVV10 in VASP. The learned potential PET-MAD ranked its faces and endings, and with D3 chose the arrangement, and but for magnetic metals and some other magnets set the film's thinning and inner displacements and each slab's far face, which DFT holds as they are. r²SCAN+rVV10 in our DFT code (PAW, 480 eV, dipole correction) relaxed up to 6 Å on each side of the interface, and the same atoms of each slab alone, for up to three pairs of endings. The values are those of the pair with the highest work of separation less the cost of its two cuts, which is the potential's less what the bare slabs gain in DFT.", "check_against_measurements": {"summary": "The works were compared with published values for 30 pairs. The 6 pairs of solid elements, whose values rest on estimated surface energies, were 0.27 J/m² off (root mean square), but the 24 of a metal on a carbide, nitride or boride, mostly measured as liquid drops and then raised by 28% (the median by which the solid metals' calculated surface energies exceed their liquids' measured surface tensions), were 1.3 J/m² too high on average, and their differences hardly beat predicting none (1.15 against 1.26 J/m²). The work functions of 41 faces, nearly all of elements, were 0.31 eV off, and 0.11 eV too low on average. Works between other compounds, and the distance, are unchecked. About a fifth of the library was added after this comparison: most of its magnets, ordered alloys and semimetals, every crystal of over 24 atoms, and those with Pr, Nd or a noble gas.", "properties": {"work of separation": {"bar": "missed, with an error in a change of 1.18 J/m², against a bar of 0.45 and 1.44 for predicting no change", "least_change_taken_as_resolved": "1.45 J/m²"}, "contact potential": {"bar": "missed, with an error in a change of 0.41 eV, against a bar of 0.30 and 0.82 for predicting no change", "least_change_taken_as_resolved": "0.45 eV"}}}, "warnings": ["Nothing tests how far the two crystals would react in time, or whether this interface could be grown. Other faces, endings or oxygen contents can give very different values."], "caution": "Some of these results are doubtful; see the notes after them.", "substrate": {"formula": "HgIn", "space_group": "R-3m", "lattice_lengths_A": [3.67, 3.67, 12.975], "face": "(11-20)", "cells_in_the_ending": 1, "outer_planes_before_relaxing": "HgIn, HgIn at 1.8 Å", "on_the_relaxed_bare_face": "each element's outermost atom lies at a depth of 0.0 Å for In and 0.0 Å for Hg", "bare_work_function_eV": 4.03}, "film": {"formula": "IrO2", "space_group": "P4_2/mnm", "lattice_lengths_A": [4.47, 4.47, 3.159], "face": "(110)", "cells_in_the_ending": 1, "outer_planes_before_relaxing": "O, Ir₂O₂ at 1.2 Å, O at 2.4 Å", "on_the_relaxed_bare_face": "each element's outermost atom lies at a depth of 0.0 Å for O and 1.2 Å for Ir", "note": "The lattice lengths are the unstrained crystal's, and the bare levels the strained film's.", "bare_work_function_eV": 6.07}, "fit": "4 cells of IrO₂(110) on 3 of HgIn(11-20), with [001] along [1-100], in 82.5 Å² and 138 atoms; the film is strained by +2.6% and +0.6% in the plane and −0.2% along its normal", "values": {"work_of_separation_J_per_m2": 2.13, "shortest_distance_across_A": 2.13, "contact_potential_eV": 2.04}, "standard_errors": {}, "definitions": {"work_of_separation_J_per_m2": "The energy to part the interface into two relaxed slabs, with the film still strained.", "shortest_distance_across_A": "The shortest distance between an atom of the substrate and one of the film.", "contact_potential_eV": "The film's work function less the substrate's, on the bare faces that join."}, "search": ["the learned potential PET-MAD, with D3's dispersion, relaxed 32 placings, and has a work of separation of 1.98 J/m² for this one", "HgIn ends, before relaxing and in one cell of its face, in HgIn, HgIn at 1.8 Å", "IrO₂ ends, before relaxing and in one cell of its face, in O, Ir₂O₂ at 1.2 Å, O at 2.4 Å"], "other_endings": [], "bonding": "shortest distance across 2.13 Å (O–In, the film's atom first); contacts within 1.17 times their covalent radii and 0.7 Å of both atoms' shortest: O–In 4.8 per nm² at 2.13–2.14 Å, Ir–Hg 2.4 per nm² at 2.66–2.72 Å, Ir–In 4.8 per nm² at 2.77–2.81 Å", "structure": {"cell_A": [[-2.797, 5.708, 0.0], [-11.652, -5.708, 0.0], [0.0, 0.0, 38.4]], "symbols": "Hg In Hg In Hg In Hg In Hg In Hg In Hg In Hg In Hg In Hg In Hg In Hg In Hg In Hg In Hg In Hg In Hg In Hg In Hg In Hg In Hg In O Ir Ir O O O O Ir Ir O O O O Ir Ir O O O O Ir Ir O O O O Ir Ir O O O O Ir Ir O O O O Ir Ir O O O O Ir Ir O O O O Ir Ir O O O O Ir Ir O O O O Ir Ir O O O O Ir Ir O O O O Ir Ir O O O O Ir Ir O O O O Ir Ir O O O O Ir Ir O O O", "substrate_atoms": 42, "positions_from_the_learned_potential_A": [[-4.82, 0.01, 7.05], [-5.82, -2.85, 7.21], [-6.21, 2.86, 8.92], [-2.41, 0.01, 8.96], [-4.82, 0.0, 10.74], [-8.62, 2.85, 10.75], [-6.21, 2.85, 12.5], [-2.41, -0.0, 12.5], [-4.71, 0.51, 14.18], [-8.67, 2.79, 14.34], [-4.8, 2.46, 16.73], [-1.74, 1.16, 15.4], [-7.39, -1.61, 18.01], [-7.72, 1.87, 18.2], [-11.65, -5.7, 7.05], [-3.8, 2.86, 7.21], [-13.04, -2.85, 8.92], [-12.04, 0.01, 8.96], [-11.65, -5.71, 10.74], [-3.8, 2.85, 10.75], [-1.4, 2.85, 12.5], [-12.04, -0.0, 12.5], [-13.32, -0.32, 15.57], [-3.72, 3.66, 14.24], [-10.87, -1.87, 16.51], [-10.26, 0.28, 18.26], [-4.33, -1.48, 16.44], [-3.2, 0.6, 18.22], [-9.63, 0.01, 7.05], [-10.64, -2.85, 7.21], [-8.23, -2.85, 8.92], [-7.22, 0.01, 8.96], [-9.63, 0.0, 10.74], [-10.64, -2.85, 10.75], [-8.23, -2.85, 12.5], [-7.22, -0.0, 12.5], [-9.71, -0.28, 14.25], [-10.67, -3.43, 14.06], [-8.36, -3.69, 16.1], [-7.16, 0.18, 15.73], [-2.75, 4.29, 18.02], [-12.07, -3.94, 18.19], [-9.0, 1.14, 31.35], [-6.09, 2.56, 30.12], [-6.9, -3.14, 30.21], [-5.1, -2.26, 30.26], [-2.88, -1.17, 30.25], [-9.0, 1.13, 28.96], [-6.12, 2.54, 28.21], [-9.02, 1.13, 27.02], [-4.0, -1.73, 27.02], [-2.21, -0.85, 27.03], [-5.8, -2.61, 27.02], [-6.1, 2.55, 25.81], [-9.01, 1.12, 25.06], [-6.1, 2.55, 23.85], [-6.92, -3.16, 23.84], [-5.12, -2.28, 23.84], [-2.88, -1.18, 23.86], [-9.02, 1.12, 22.65], [-6.08, 2.56, 21.91], [-8.99, 1.14, 20.55], [-3.98, -1.72, 20.68], [-2.18, -0.85, 20.56], [-5.77, -2.59, 20.63], [-6.1, 2.55, 19.42], [-3.18, 3.99, 31.35], [-11.91, -0.29, 30.12], [-1.08, -0.29, 30.21], [-10.93, -5.12, 30.26], [-8.71, -4.03, 30.25], [-3.18, 3.99, 28.96], [-11.94, -0.31, 28.21], [-3.19, 3.98, 27.02], [-9.83, -4.59, 27.02], [-8.04, -3.71, 27.03], [-11.62, -5.46, 27.02], [-11.93, -0.3, 25.81], [-3.19, 3.98, 25.06], [-11.92, -0.3, 23.85], [-1.09, -0.3, 23.84], [-10.95, -5.14, 23.84], [-8.71, -4.04, 23.86], [-3.22, 3.96, 22.62], [-11.89, -0.29, 21.91], [-3.16, 4.0, 20.62], [-9.8, -4.57, 20.7], [-8.01, -3.69, 20.58], [-11.59, -5.45, 20.65], [-11.94, -0.29, 19.43], [-7.6, -1.72, 31.35], [-4.69, -0.29, 30.12], [-8.3, -0.29, 30.21], [-6.5, 0.59, 30.26], [-4.28, 1.68, 30.25], [-7.61, -1.72, 28.96], [-4.72, -0.31, 28.21], [-7.62, -1.73, 27.02], [-5.4, 1.12, 27.02], [-3.61, 2.0, 27.03], [-7.2, 0.25, 27.02], [-4.7, -0.3, 25.81], [-7.62, -1.73, 25.06], [-4.7, -0.3, 23.85], [-8.32, -0.31, 23.84], [-6.52, 0.57, 23.84], [-4.28, 1.67, 23.86], [-7.63, -1.74, 22.64], [-4.67, -0.28, 21.9], [-7.59, -1.72, 20.62], [-5.39, 1.13, 20.69], [-3.6, 2.03, 20.53], [-7.18, 0.25, 20.62], [-4.71, -0.3, 19.43], [-1.78, 1.14, 31.35], [-10.52, -3.14, 30.12], [-2.47, 2.56, 30.21], [-12.32, -2.26, 30.26], [-10.1, -1.17, 30.25], [-1.78, 1.13, 28.96], [-10.54, -3.17, 28.21], [-1.79, 1.13, 27.02], [-11.23, -1.73, 27.02], [-9.44, -0.85, 27.03], [-13.02, -2.61, 27.02], [-10.53, -3.16, 25.81], [-1.79, 1.12, 25.06], [-10.53, -3.16, 23.85], [-2.49, 2.55, 23.84], [-12.35, -2.28, 23.84], [-10.11, -1.18, 23.86], [-1.8, 1.12, 22.64], [-10.51, -3.15, 21.91], [-1.77, 1.13, 20.53], [-11.22, -1.73, 20.69], [-9.41, -0.86, 20.57], [-13.01, -2.6, 20.62], [-10.51, -3.17, 19.43]], "relaxed_positions_A": [[-4.82, 0.01, 7.05], [-5.82, -2.85, 7.21], [-6.21, 2.86, 8.92], [-2.41, 0.01, 8.96], [-4.82, 0.0, 10.74], [-8.62, 2.85, 10.75], [-6.21, 2.85, 12.5], [-2.41, 0.0, 12.5], [-4.73, 0.6, 14.21], [-8.71, 2.8, 14.32], [-4.75, 2.7, 16.99], [-1.73, 0.94, 15.39], [-7.36, -1.56, 17.99], [-7.79, 2.0, 18.23], [-11.65, -5.7, 7.05], [-3.8, 2.86, 7.21], [-13.04, -2.85, 8.92], [-12.04, 0.01, 8.96], [-11.65, -5.71, 10.74], [-3.8, 2.85, 10.75], [-1.4, 2.85, 12.5], [-12.04, 0.0, 12.5], [-13.34, -0.36, 15.43], [-3.75, 3.51, 14.25], [-10.98, -1.85, 16.47], [-10.18, 0.15, 18.28], [-4.41, -1.43, 16.4], [-3.18, 0.56, 18.21], [-9.63, 0.01, 7.05], [-10.64, -2.85, 7.21], [-8.23, -2.85, 8.92], [-7.22, 0.01, 8.96], [-9.63, 0.0, 10.74], [-10.64, -2.85, 10.75], [-8.23, -2.85, 12.5], [-7.22, 0.0, 12.5], [-9.67, -0.25, 14.31], [-10.69, -3.4, 14.05], [-8.45, -3.69, 16.23], [-7.16, 0.31, 15.78], [-2.51, 4.43, 18.03], [-12.05, -3.93, 18.2], [-9.0, 1.14, 31.31], [-6.08, 2.57, 30.09], [-6.9, -3.14, 30.18], [-5.1, -2.26, 30.22], [-2.88, -1.17, 30.22], [-9.0, 1.14, 28.93], [-6.11, 2.55, 28.18], [-9.01, 1.13, 26.99], [-4.0, -1.72, 26.98], [-2.21, -0.84, 27.0], [-5.79, -2.6, 26.98], [-6.1, 2.56, 25.77], [-9.01, 1.13, 25.02], [-6.1, 2.56, 23.83], [-6.91, -3.15, 23.82], [-5.12, -2.27, 23.82], [-2.88, -1.18, 23.83], [-9.02, 1.13, 22.62], [-6.08, 2.57, 21.89], [-8.99, 1.15, 20.58], [-3.97, -1.7, 20.69], [-2.18, -0.85, 20.57], [-5.76, -2.57, 20.65], [-6.1, 2.56, 19.43], [-3.17, 4.0, 31.31], [-11.91, -0.28, 30.09], [-1.07, -0.28, 30.18], [-10.92, -5.11, 30.22], [-8.7, -4.02, 30.22], [-3.17, 4.0, 28.93], [-11.94, -0.3, 28.18], [-3.18, 3.99, 26.99], [-9.83, -4.58, 26.98], [-8.03, -3.7, 27.0], [-11.62, -5.46, 26.98], [-11.92, -0.3, 25.77], [-3.18, 3.98, 25.02], [-11.92, -0.3, 23.83], [-1.09, -0.3, 23.81], [-10.94, -5.13, 23.82], [-8.71, -4.03, 23.83], [-3.21, 3.97, 22.62], [-11.9, -0.29, 21.9], [-3.16, 4.0, 20.63], [-9.8, -4.56, 20.7], [-8.02, -3.68, 20.61], [-11.58, -5.44, 20.67], [-11.92, -0.29, 19.44], [-7.6, -1.71, 31.31], [-4.69, -0.28, 30.09], [-8.3, -0.28, 30.18], [-6.49, 0.6, 30.22], [-4.27, 1.69, 30.22], [-7.6, -1.71, 28.93], [-4.71, -0.3, 28.18], [-7.61, -1.72, 26.99], [-5.4, 1.13, 26.98], [-3.61, 2.01, 27.0], [-7.19, 0.25, 26.98], [-4.7, -0.3, 25.77], [-7.61, -1.73, 25.02], [-4.7, -0.29, 23.83], [-8.31, -0.3, 23.82], [-6.52, 0.58, 23.82], [-4.28, 1.68, 23.83], [-7.62, -1.73, 22.64], [-4.67, -0.27, 21.89], [-7.59, -1.71, 20.64], [-5.39, 1.14, 20.69], [-3.61, 2.03, 20.56], [-7.17, 0.26, 20.64], [-4.7, -0.29, 19.43], [-1.77, 1.14, 31.31], [-10.51, -3.14, 30.09], [-2.47, 2.57, 30.18], [-12.32, -2.26, 30.22], [-10.1, -1.17, 30.22], [-1.78, 1.14, 28.93], [-10.54, -3.16, 28.18], [-1.79, 1.13, 26.99], [-11.22, -1.72, 26.98], [-9.43, -0.84, 27.0], [-13.02, -2.6, 26.98], [-10.52, -3.15, 25.77], [-1.79, 1.13, 25.02], [-10.52, -3.15, 23.83], [-2.49, 2.55, 23.81], [-12.34, -2.27, 23.82], [-10.11, -1.18, 23.84], [-1.8, 1.12, 22.61], [-10.51, -3.15, 21.9], [-1.77, 1.14, 20.56], [-11.22, -1.73, 20.71], [-9.43, -0.86, 20.6], [-13.0, -2.59, 20.65], [-10.5, -3.16, 19.45]], "largest_force_eV_per_A": 0.07}, "notes_on_the_results": {"warnings": ["The joined cell has rearranged, moving an atom of In in HgIn by 2.8 Å, and another search could end elsewhere.", "The crystals have begun to react or mix, and the values include that. These atoms have lost at least half of their shortest bonds to their own crystal, and are bonded to the other: 1 In of HgIn (from Hg to O).", "Alone, the slab of HgIn has rearranged, moving an atom of Hg by 3.6 Å. Its bare levels are that slab's, and the work is measured against it.", "In the joined cell, through much of the slab of HgIn, some distances between neighbours have changed by about 0.5 Å beyond any strain, so it may no longer have the structure that is named."]}, "run_times": ["structure search with the learned potential PET-MAD and D3 (138 atoms): 438 s on 16 vCPUs (AMD EPYC).", "r²SCAN+rVV10 relaxation of a slab in our DFT code, 3 runs (42 to 138 atoms): 143 to 790 s each on 16 vCPUs (Intel Xeon).", "r²SCAN+rVV10 single point of a slab in our DFT code (138 atoms): 168 s on 60 vCPUs (AMD EPYC).", "r²SCAN+rVV10 single point of a slab in our DFT code, 2 runs (42 to 96 atoms): 154 to 256 s each on 16 vCPUs (Intel Xeon)."]}